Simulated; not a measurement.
{"formula": "LaSn3", "space_group": "Pm-3m", "property": "surface energy and work function", "of": {"face": "(1 0 0)", "termination": "half a plane of Sn, with LaSn at 2.40 Å beneath it as cut"}, "method": {"name": "r²SCAN on a slab", "program": "dft", "known_error": "In our r²SCAN tests, work functions were 0.2 eV too low on average and up to 0.7 (37 faces of 16 crystals), and five elements' mean surface energies within 21% of measurement; compounds' are untested."}, "notes": ["The surface stress is rough: in our test on one face of a metal, it went from 0.8 to 1.9 N/m with the mesh and the thickness.", "The cut leaves half of one plane on each side, and a face that ends in a whole plane can have very different values.", "The cut breaks 26.0 Sn–Sn (3.39 Å) and 17.4 La–Sn (3.39 Å) bonds per nm², for the two new faces together.", "The slab is bare and stoichiometric. A learned potential (PET-OMat) chose its cut and starting positions, from which r²SCAN relaxed it. A reconstruction may have been missed, and no other thickness was tried.", "The values leave out spin–orbit coupling.", "The remaining notes are on the crystal's structure and ground state.", "r²SCAN puts grey tin, the reference for Sn, about 0.1 eV per atom too far below white tin, the metal (against the real difference in Mehl et al., arXiv:2010.07168). So a metal's formation energy can be about 0.1 eV too high for each Sn atom, as our fit to measured intermetallics also finds, with a wide scatter. That changes its energy above the hull only where elemental Sn is a competing phase."], "values": {"surface_energy_J_per_m2": 0.67, "work_function_eV": 4.38, "tensile_surface_stress_averaged_over_directions_N_per_m": 1.5, "outer_atoms_move_out_from_slab_middle_A": {"Sn": {"least": -0.03, "greatest": 0.14}}}, "structure": {"cell": {"a": 4.801}, "sites": [["La", "1a", 0, 0, 0], ["Sn", "3c", 0, 0.5, 0.5]], "relaxed_in": "r²SCAN", "starting_structure": "a measured one from the Crystallography Open Database", "slab": {"atoms": 24, "thickness_A": 14.4, "surface_cell": {"a": 4.8, "b": 9.6, "gamma": 90.0}}}, "ground_state": {"method": "r²SCAN", "program": "dft", "energy_above_hull_meV_per_atom": 3, "magnetic_order": "none"}, "notes_on_the_results": {"notes": ["Another cut of this face gives 0.7 J/m², as the mean of its two sides."]}, "run_times": {"this_property": ["The learned potential PET-OMat, first guess at the structure, which DFT may not use (4 atoms): 7 s on 4 vCPUs (AMD EPYC).", "The learned potential PET-OMat, screening and relaxations of candidate slabs, 3 runs (at most 112 atoms): from 15 s (1 face) to 42 s (9 faces) on 16 vCPUs (AMD EPYC), summing to 77 s.", "r²SCAN relaxation in a fixed cell, 5 runs (cell with vacuum): from 18 s (12 atoms, 64 k-points, 5 steps) to 91 s (40 atoms, 24 k-points, 5 steps) on 16 vCPUs (AMD EPYC), summing to 4.1 min.", "r²SCAN single point, 4 runs (cell with vacuum): from 18 s (24 atoms, 64 k-points) to 73 s (24 atoms, 72 k-points) on 16 vCPUs (AMD EPYC), summing to 3.2 min.", "r²SCAN single point, 6 runs: from 17 s (4 atoms, 1,536 k-points) to 74 s (8 atoms, 960 k-points) on 4 vCPUs (AMD EPYC), summing to 4.4 min.", "Together these used 2.6 vCPU-hours.", "These runs were for 5 cuts of its faces together."]}}